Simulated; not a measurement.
{"formula": "Ti3AuZn2", "space_group": "P4/mmm", "property": "Mössbauer parameters", "of": {"nucleus": "197Au"}, "method": {"name": "r²SCAN", "program": "dft", "known_error": "Those of linear gold(I) were 11 to 38% too small, and those of square-planar gold(III) up to 1.9 mm/s off, most of all where the measured one is near zero. These runs use the DFT code's usual PAW data, as the ground state did."}, "notes": ["The hyperfine field rests on the calculated magnetic order, leaves out its orbital and dipolar parts, which can be as large, and isn't given as a value. It has hardly been tested at this nucleus, and may be several times off.", "Spin–orbit coupling is left out, which can move the gradients at and beside Au. In our tests it moved some heavy elements' by next to nothing, and Bi's in Bi₂Se₃ by over half.", "The gradients are those of the magnetic state, whose order, uneven filling of the orbitals or slight distortion can give a site a gradient or an asymmetry that the structure's symmetry forbids.", "The line was fitted to shifts from −1.47 to +2.45 mm/s, so one outside that range may be further off.", "The remaining notes are on the crystal's structure and ground state.", "r²SCAN can give a metal moments that are too large, or that the real one lacks, and can choose the wrong order."], "caution": "The crystal's structure or ground state is in some doubt; see the notes after the results.", "structure": {"cell": {"a": 2.858, "c": 11.683}, "sites": [["Ti", "1a", 0, 0, 0], ["Ti", "2g", 0, 0, 0.3255], ["Au", "1d", 0.5, 0.5, 0.5], ["Zn", "2h", 0.5, 0.5, 0.1635]], "relaxed_in": "r²SCAN", "starting_structure": "a calculated one from the Alexandria database"}, "values": {"sites": {"Au": {"isomer_shift_mm_per_s": null, "quadrupole_splitting_mm_per_s": -1.84, "Vzz_1e21_V_per_m2": -17.4, "asymmetry": 0, "Vzz_axis": "along c", "contact_hyperfine_field_T": null}}}, "ground_state": {"method": "r²SCAN", "program": "dft", "energy_above_hull_meV_per_atom": 41, "magnetic_order": "antiferromagnetic", "kind_of_order_is_decided_in_this_method": false}, "notes_on_the_results": {"notes": ["The parameters are for atoms at rest. Velocities are for the γ ray of 77.3 keV. The splitting has the sign of eQVzz, for the ground level's tabulated quadrupole moment Q of +547 mb (Stone, IAEA, INDC(NDS)-0833, 2021).", "At Au the isomer shift comes out as +4.28 mm/s.", "At Au, a coarser mesh of k-points changes the quadrupole splitting by 0.10 mm/s.", "At Au the calculation gives a contact hyperfine field of zero.", "By Löwdin's projections in the DFT code, Au's d orbitals hold 9.59 electrons, and dxy + dx²−y² − (dxz + dyz)/2 − dz² is +0.02, with z along the axis of Vzz. These counts move charge from anions to cations, so they compare only between sites with like neighbours, and to about 0.03 electron. A positive imbalance makes Vzz more positive, but uneven p orbitals, which aren't counted, often outweigh it.", "The isomer shift is against a source in Pt, from the density at the nucleus by a straight line that is fitted to the measured shifts of 12 sites. It misses those by nearly a fifth of their range, so the shift isn't given as a value.", "The remaining notes are on the crystal's structure and ground state.", "The magnetic order is undecided, since the lowest states are too close to rank with confidence."]}, "run_times": {"this_property": ["r²SCAN single point with electric field gradients (12 atoms, 968 k-points, spin-polarised): 5.4 min on 4 vCPUs (Intel Xeon).", "r²SCAN single point with electric field gradients on a coarser k-mesh as a check (12 atoms, 576 k-points, spin-polarised): 2.8 min on 4 vCPUs (Intel Xeon).", "r²SCAN single point (12 atoms, 576 k-points, spin-polarised): 29 s on 16 vCPUs (AMD EPYC).", "Together these used 41 vCPU-minutes."]}}